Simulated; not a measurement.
{"formula": "ZrMnRh2", "space_group": "Fm-3m", "property": "orbital make-up of the electronic states", "method": {"name": "r²SCAN, with Löwdin's projections of the states", "program": "our DFT code", "known_error": "In our tests on 61 crystals, our DFT code and VASP agreed within 0.05 eV on a centre and 1 point on a share nine times in ten, but another choice of orbitals often changes a share by 10 to 60% of itself, and typically moves a centre by 0.1 eV, or by 0.3 for an early metal's d and 0.7 for a metal's p."}, "notes": ["Our DFT code projects the states on free atoms' orbitals, made orthogonal by Löwdin's method, and our own script averages over energy, so counts and shares are approximate.", "A shell's centre is the mean energy of the middle 80% of its filled states, over all its element's atoms, and its marks are the means around their 10% and 90% points. Its count includes its share of the bonds, so a formally empty shell has one too.", "Energies are from the Fermi level, and states are counted down to −12 eV, or −17 for Zr 4d. A shell may have gaps between its marks, so its centre is a mean and needn't be a level. Weight in a distant band can pull a mark far out, and the centre too.", "Densities of states are of both spins, and are converged to about 5%, except beside narrow peaks and in dips. Those at the Fermi level are averaged over about 0.1 eV, so beside a steep edge they take in its tail.", "The rest of the states lies in shells that aren't named, such as most elements' outer s, or in no orbital, as between the atoms. Most metals' empty p shells aren't projected on, so their neighbours' counts and shares take in part of that weight.", "The remaining notes are on the crystal's structure and ground state.", "r²SCAN can give a metal moments that are too large, or that the real one lacks, and can choose the wrong order."], "values": {"filled_shells": {"Zr 4d": {"electrons_per_atom": 2.9, "centre_eV": -3.33, "lower_mark_eV": -5.1, "upper_mark_eV": -0.9}, "Mn 3d": {"electrons_per_atom": 5.4, "centre_eV": -3.36, "lower_mark_eV": -4.8, "upper_mark_eV": -1.7}, "Rh 4d": {"electrons_per_atom": 8.4, "centre_eV": -3.15, "lower_mark_eV": -4.8, "upper_mark_eV": -1.7}}, "states_at_the_fermi_level_per_eV_per_atom": 0.29, "mean_states_per_eV_per_atom_in_ranges_from_the_fermi_level": {"−1.5 to 0 eV": 0.42, "−0.3 to 0 eV": 0.21, "0 to 0.3 eV": 0.43, "0 to 1.5 eV": 0.87}, "shares_at_the_fermi_level_percent": {"Rh 4d": 38, "Zr 4d": 34, "Mn 3d": 8, "the rest": 20}, "states_at_the_fermi_level_per_eV_per_atom_of_its_element": {"Zr 4d": 0.39, "Mn 3d": 0.09, "Rh 4d": 0.22}}, "structure": {"cell": {"a": 6.335}, "sites": [["Zr", "4a", 0, 0, 0], ["Mn", "4b", 0.5, 0.5, 0.5], ["Rh", "8c", 0.25, 0.25, 0.25]], "relaxed_in": "r²SCAN", "starting_structure": "a calculated one from the Open Quantum Materials Database"}, "ground_state": {"method": "r²SCAN", "program": "our DFT code", "energy_above_hull_meV_per_atom": 0, "magnetic_order": "ferromagnetic"}, "notes_on_the_results": {"notes": ["Within 1.5 eV of the Fermi level the density of states, per eV and atom and averaged over about 0.1 eV, is highest (1.23) at +1.45 eV. Within 1.5 eV of the Fermi level it is lowest (0.16) at −0.35 eV."]}, "run_times": {"this_property": ["Our DFT code, r²SCAN single point with density of states (4 atoms, 10×10×10 k-mesh, 18×18×18 k-mesh for the density of states, spin-polarised): 27 s on 4 vCPUs (AMD EPYC)."]}}